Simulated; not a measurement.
{"formula": "KCd2Zn2P3", "space_group": "R-3m", "property": "spin–orbit splittings at the band edges", "method": {"name": "r²SCAN with spin–orbit coupling", "program": "dft", "known_error": "In our tests on 11 semiconductors with no atom heavier than tellurium, r²SCAN's split-off energies were typically 5% under the measured ones (in Carrier and Wei, arXiv:cond-mat/0403409), while its gaps are usually too narrow, and its spin splittings have had only one test against measurement (Sakano et al., arXiv:1205.3005)."}, "notes": ["The bands, and so the gap, were made self-consistent with spin–orbit coupling, with no atom moved.", "The crystal has an inversion, which with time reversal keeps every level twofold, so no band's spins are split."], "structure": {"cell": {"a": 4.088, "c": 37.237}, "sites": [["K", "3a", 0, 0, 0], ["Cd", "6c", 0, 0, 0.1999], ["Zn", "6c", 0, 0, 0.4037], ["P", "3b", 0, 0, 0.5], ["P", "6c", 0, 0, 0.2695]], "relaxed_in": "r²SCAN", "starting_structure": "a calculated one, made by putting other elements into a structure from the Materials Project or the Crystallography Open Database and relaxing it with the learned potential PET-OMat"}, "values": {"r²SCAN_gap_without_the_coupling_eV": 0.79, "r²SCAN_gap_with_the_coupling_eV": 0.78, "valence_top_at": "Γ", "conduction_bottom_at": "Γ", "valence_spin_splitting_meV": 0, "valence_spin_splitting_coefficient_α_eV_Å": 0, "conduction_spin_splitting_meV": 0, "conduction_spin_splitting_coefficient_α_eV_Å": 0}, "ground_state": {"method": "r²SCAN", "program": "dft", "energy_above_hull_meV_per_atom": 0, "magnetic_order": "none"}, "notes_on_the_results": {"notes": ["Without the coupling, neither edge is a threefold level that lies clear of the other bands, so no split-off energy is given.", "The remaining notes are on the crystal's structure and ground state.", "At its size, the gap in r²SCAN is typically 20 to 40% too narrow, by our tests, and can be under half the real one."]}, "run_times": {"this_property": ["r²SCAN+SOC single point with band energies (8 atoms, 100 k-points, with a search for the band edges over many further k-points): 11 s on 16 vCPUs (Intel Xeon)."]}}